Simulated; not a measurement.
{"formula": "SnS", "space_group": "Cmcm", "property": "Mössbauer parameters", "of": {"nucleus": "119Sn"}, "method": {"name": "r²SCAN+rVV10", "program": "dft", "known_error": "In our tests its isomer shifts missed 27 measured ones by 0.12 mm/s on average, and its splittings were typically a quarter off, and too large for tin(II)."}, "notes": ["The parameters are for atoms at rest. The splitting has the sign of eQVzz, for the excited nucleus's tabulated quadrupole moment Q of −132 mb (Stone, IAEA, INDC(NDS)-0833, 2021).", "The isomer shift is against CaSnO₃ or SnO₂, from the density at the nucleus by a straight line that is fitted to measured shifts. How well it ranks similar crystals hasn't been tested.", "Spin–orbit coupling is left out, which can move the gradients at and beside Sn. In our tests it moved some heavy elements' by next to nothing, and Bi's in Bi₂Se₃ by over half.", "The remaining notes are on the crystal's structure and ground state.", "A real form can lie above another if it is made at high pressure or temperature. DFT can also misrank two forms, as r²SCAN puts rutile above anatase, and hcp Co above bcc."], "caution": "The crystal's structure or ground state is in some doubt; see the notes after the results.", "structure": {"cell": {"a": 4.062, "b": 11.566, "c": 4.063}, "sites": [["Sn", "4c", 0, 0.1251, 0.25], ["S", "4c", 0, 0.3476, 0.25]], "relaxed_in": "r²SCAN+rVV10", "starting_structure": "a measured one from the Crystallography Open Database"}, "values": {"sites": {"Sn": {"isomer_shift_mm_per_s": 3.43, "quadrupole_splitting_mm_per_s": 1.39, "Vzz_1e21_V_per_m2": -16.8, "asymmetry": 0.08, "Vzz_axis": "along b (towards a neighbouring S)"}}}, "ground_state": {"method": "r²SCAN+rVV10", "program": "dft", "energy_above_hull_meV_per_atom": 23, "magnetic_order": "none"}, "notes_on_the_results": {"notes": ["By Löwdin's projections, Sn's valence shell holds 1.79 s and 1.74 p electrons, of which the p orbital along the axis of Vzz holds 0.66 electrons, and the two across it 0.54 each on average. These counts move charge from anions to cations, so they compare only between sites with like neighbours, and to about 0.03 electron. So small an imbalance says little about the gradient. In a few test crystals an s electron was worth about +3.6 mm/s of shift, and a p electron −0.4.", "The remaining notes are on the crystal's structure and ground state.", "The crystal lies 23 meV per atom above another structure of this formula, a measured one (COD 8104281) in space group Pnma.", "In r²SCAN+rVV10, a gap as narrow as this crystal's is often half the real one, or less."]}, "run_times": {"this_property": ["r²SCAN+rVV10 single point with electric field gradients (4 atoms, 400 k-points): 5 s on 4 vCPUs (AMD EPYC).", "r²SCAN+rVV10 single point (4 atoms, 400 k-points): 6 s on 4 vCPUs (AMD EPYC).", "Together these used 44 vCPU-seconds."]}}